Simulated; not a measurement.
{"material": "amorphous SiO₂/largely crystalline HfO₂ with an oxide layer of Lu", "family": "dipole layers between amorphous silica and largely crystalline hafnia", "design": {"dopant": "Lu", "codopant": null, "share": 50}, "added_cations_1e14_per_cm2": {"Lu": 7.26}, "method": "Learned potentials made this structure. NEP89 quenched the two films, and PET-MAD relaxed them, and then, with every mass set to 25 u, melted the middle of the stack at 5000 K, held it at 3200 K for 4.5 ps, cooled it to 1400 K in 9 ps and then to 100 K, and relaxed it. r²SCAN at 500 eV (PAW, Γ point, dipole correction) then relaxed it for up to 12 steps, towards 0.12 eV/Å. Atoms tagged 0 stayed where the potentials put them, and those tagged 2 moved as one body. The undoped stacks' and crystalline oxides' values were calculated beforehand in the DFT code, with the same PAW files. A threshold shift is the vacuum step of a blank, which is the same stack with a layer of HfO₂, less this stack's.", "check_against_measurements": "This method missed its check: for six elements, differences between mean shifts were 0.32 V off, where 0.25 was allowed and predicting no change gives 0.44. That supports a large change's direction, and not its size. The other quantities are unchecked. No measured shift was compared for Lu.", "limits": "There is no silicon channel, gate metal or fixed charge, and the layer was put at the interface by hand. The potentials have no explicit long-range electrostatics. PET-MAD's energies favour large dipoles more than r²SCAN's do, so it probably exaggerates differences between layers. The slab's free faces can set its gap. The melt's height is fixed by an assumed volume for each oxide, which the added thickness mostly repeats.", "note": "This is one small glass. Its step scatters from glass to glass by 0.6 to 1.2 V, depending on the layer, so only the mean of many is a prediction. A state's shares are as the DFT code divides it among the atoms, and another division would give other shares.", "zero_of_the_shifts": "The blank only adds HfO₂ to HfO₂, which should shift nothing, yet its vacuum step lies 0.26 ± 0.05 V from that of the stack with no layer, for an unknown cause. So the zero of these shifts is unsure by about that much, and those from the blank were mostly more negative than the measured ones. This layer's mean shift is negative from the blank and positive from the stack with no layer, so the calculation doesn't show which way it moves a threshold.", "threshold_shift_of_all_cells_V": {"mean": -0.252, "standard_error": 0.076, "cells": 128, "mean_from_the_stack_with_no_layer": 0.013}, "r2SCAN": {"vacuum_step_hafnia_less_silica_eV": -1.413, "slab_gap_eV": 4.151, "highest_filled_state_shares": {"O": 0.92, "Si": 0.02, "Hf": 0.01, "Lu": 0.05}, "lowest_empty_state_shares": {"O": 0.4, "Si": 0.0, "Hf": 0.59, "Lu": 0.0}, "threshold_shift_V": -0.442, "largest_force_left_eV_per_angstrom": 0.114, "dopants": {"Lu": {"effective_coordination_number": 5.36, "oxygen_bond_angstrom": 2.21, "share_of_its_oxygens_on_Si": 0.44, "share_of_its_oxygens_on_Hf": 0.69}}, "Si_O_Si_bridges": 41, "oxygens_on_one_Si": 14, "O_O_bonds": 0}, "structure_from_the_learned_potentials": {"cell_angstrom": [10.5, 10.5, 29.0], "elements": "O O O O O O O O O O Si O O Si O Si O Si Si Si O O Si O Si Si O O O O O O O O O Si Si Si Si O O O O Si Si Si Si O O O O O O Si O Si Si Si O Si Si O O O Si O O O O O O O Hf O O Hf O O O Hf Hf O Hf O Hf Hf Hf Hf O Hf O O Hf O O O Hf Hf Hf O O O O O O O O O O O O Hf Hf O Hf Hf O O O Hf O O Hf O O O O O Hf O O O O O O Hf O O Hf O O O O Hf O O Lu Lu O O Lu Lu O O O O O O Lu Lu O Lu O Lu", "tags": "00000010100110011001011100111000000101111111001101010010101110101011111111121122221111221121212211222221111222121122121111112121212212212211222211111111111111111111", "positions_angstrom": [[5.554, 1.892, 6.387], [6.562, 4.452, 5.879], [10.26, 9.547, 7.824], [0.335, 1.472, 8.943], [4.855, 10.169, 7.751], [3.696, 0.195, 5.411], [1.267, 4.204, 16.163], [0.95, 10.071, 5.497], [2.836, 0.528, 12.243], [6.982, 8.707, 7.852], [5.445, 3.518, 6.681], [6.635, 7.766, 13.83], [2.777, 8.381, 10.455], [2.313, 3.588, 6.315], [0.058, 5.784, 8.09], [3.909, 7.327, 10.098], [6.716, 2.661, 13.251], [0.138, 5.9, 6.475], [1.889, 1.726, 8.547], [8.655, 4.267, 11.204], [4.656, 7.613, 8.656], [1.152, 8.304, 12.636], [8.563, 1.498, 15.792], [7.765, 3.652, 9.971], [2.177, 0.62, 5.871], [10.296, 10.442, 9.153], [3.053, 0.751, 14.981], [7.06, 0.575, 11.714], [0.634, 4.457, 13.266], [8.821, 9.131, 5.794], [3.919, 3.954, 6.223], [5.776, 3.847, 8.271], [0.394, 7.495, 6.126], [2.238, 0.575, 7.479], [6.264, 9.827, 5.611], [3.567, 0.039, 13.594], [7.304, 8.705, 6.239], [1.247, 8.511, 11.013], [0.106, 5.897, 9.721], [4.914, 7.348, 11.445], [8.735, 10.47, 9.701], [2.178, 2.967, 11.8], [8.069, 4.923, 12.584], [6.002, 1.512, 12.466], [7.601, 5.665, 6.321], [6.919, 4.729, 9.075], [3.186, 1.819, 11.314], [3.488, 8.988, 13.727], [7.612, 5.646, 7.943], [3.712, 5.697, 10.274], [9.173, 5.46, 5.874], [5.064, 5.129, 12.76], [2.057, 3.175, 7.862], [10.387, 9.056, 6.282], [0.7, 9.898, 10.405], [5.102, 0.3, 6.267], [0.847, 3.889, 11.799], [5.566, 8.991, 8.617], [9.176, 5.671, 10.467], [7.6, 9.869, 10.746], [1.208, 7.574, 14.171], [7.103, 7.134, 5.784], [1.1, 4.882, 10.499], [1.957, 2.213, 5.448], [5.047, 5.658, 11.267], [1.336, 4.87, 5.965], [6.125, 9.479, 10.044], [6.299, 5.598, 10.276], [8.403, 3.187, 15.8], [0.472, 7.396, 10.152], [2.918, 1.536, 9.76], [4.775, 2.093, 11.518], [4.947, 3.15, 18.292], [10.104, 6.687, 17.864], [8.129, 9.839, 19.322], [1.348, 7.37, 22.057], [4.963, 3.185, 15.747], [8.406, 7.057, 19.924], [8.347, 6.005, 23.533], [10.098, 4.705, 23.162], [4.85, 2.121, 22.06], [4.85, 6.002, 23.529], [8.677, 8.266, 18.233], [8.271, 1.962, 19.868], [6.816, 7.406, 15.786], [4.624, 8.308, 18.056], [6.596, 9.954, 23.159], [6.6, 4.709, 23.16], [1.394, 4.572, 19.602], [8.124, 3.162, 18.095], [6.596, 8.481, 21.767], [3.934, 1.476, 17.518], [1.347, 2.119, 22.061], [8.226, 4.589, 19.658], [1.346, 8.81, 23.582], [8.346, 0.752, 23.536], [6.621, 0.597, 19.516], [10.049, 5.505, 19.522], [10.096, 9.956, 23.16], [3.099, 3.231, 21.776], [10.098, 3.231, 21.774], [8.345, 8.811, 23.579], [4.851, 3.562, 23.586], [1.456, 7.138, 19.775], [4.873, 4.599, 19.776], [3.129, 6.694, 17.612], [10.241, 6.859, 14.186], [4.844, 0.752, 23.532], [10.098, 8.481, 21.77], [3.098, 8.482, 21.77], [7.981, 5.816, 15.168], [8.347, 7.369, 22.055], [3.121, 5.653, 19.5], [6.457, 1.803, 17.868], [4.847, 7.37, 22.055], [3.099, 4.705, 23.162], [1.385, 1.843, 19.879], [1.348, 6.001, 23.53], [7.081, 0.906, 15.509], [6.572, 5.799, 19.46], [5.28, 8.863, 16.299], [2.473, 6.544, 14.392], [5.129, 1.215, 15.844], [9.832, 0.975, 14.958], [8.348, 3.562, 23.586], [3.226, 4.143, 17.89], [10.095, 5.953, 21.574], [2.776, 9.26, 18.153], [8.348, 2.119, 22.062], [4.871, 1.91, 19.949], [1.347, 3.559, 23.589], [3.09, 0.704, 21.575], [6.617, 7.242, 17.982], [3.098, 5.954, 21.576], [10.093, 0.703, 21.576], [1.34, 7.884, 17.814], [4.847, 8.81, 23.583], [6.595, 0.704, 21.576], [1.371, 3.195, 17.953], [5.11, 9.834, 19.225], [1.345, 0.751, 23.534], [6.599, 5.954, 21.572], [6.6, 3.232, 21.772], [3.096, 9.957, 23.16], [8.954, 1.336, 17.404], [9.88, 3.225, 11.426], [10.046, 0.7, 19.221], [3.264, 5.1, 15.873], [10.499, 9.296, 18.27], [1.146, 1.264, 17.503], [1.078, 0.198, 15.743], [10.002, 4.775, 14.974], [10.008, 3.861, 18.142], [8.235, 8.642, 11.551], [8.329, 8.532, 16.352], [6.509, 4.422, 17.839], [5.161, 6.021, 15.387], [1.215, 8.508, 15.592], [6.53, 4.336, 14.433], [3.138, 0.56, 19.309], [5.121, 0.638, 13.643], [4.546, 7.252, 13.651], [4.748, 7.114, 19.849], [8.429, 7.088, 12.912]]}, "structure_after_r2SCAN": {"cell_angstrom": [10.5, 10.5, 29.0], "elements": "O O O O O O O O O O Si O O Si O Si O Si Si Si O O Si O Si Si O O O O O O O O O Si Si Si Si O O O O Si Si Si Si O O O O O O Si O Si Si Si O Si Si O O O Si O O O O O O O Hf O O Hf O O O Hf Hf O Hf O Hf Hf Hf Hf O Hf O O Hf O O O Hf Hf Hf O O O O O O O O O O O O Hf Hf O Hf Hf O O O Hf O O Hf O O O O O Hf O O O O O O Hf O O Hf O O O O Hf O O Lu Lu O O Lu Lu O O O O O O Lu Lu O Lu O Lu", "tags": "00000010100110011001011100111000000101111111001101010010101110101011111111121122221111221121212211222221111222121122121111112121212212212211222211111111111111111111", "positions_angstrom": [[5.554, 1.892, 6.387], [6.562, 4.452, 5.879], [10.26, 9.547, 7.824], [0.335, 1.472, 8.943], [4.855, 10.169, 7.751], [3.696, 0.195, 5.411], [1.476, 4.315, 15.884], [0.95, 10.071, 5.497], [2.888, 0.648, 12.153], [6.982, 8.707, 7.852], [5.445, 3.518, 6.681], [6.802, 7.806, 13.557], [2.727, 8.33, 10.313], [2.313, 3.588, 6.315], [0.058, 5.784, 8.09], [3.875, 7.284, 10.037], [6.765, 2.764, 13.103], [0.138, 5.9, 6.475], [1.889, 1.726, 8.547], [8.72, 4.244, 11.168], [4.656, 7.613, 8.656], [1.211, 8.404, 12.535], [8.719, 1.628, 15.491], [7.802, 3.659, 9.948], [2.177, 0.62, 5.871], [10.296, 10.442, 9.153], [3.157, 0.812, 14.858], [7.14, 0.636, 11.625], [0.74, 4.518, 13.147], [8.821, 9.131, 5.794], [3.919, 3.954, 6.223], [5.776, 3.847, 8.271], [0.394, 7.495, 6.126], [2.238, 0.575, 7.479], [6.264, 9.827, 5.611], [3.642, 0.127, 13.466], [7.304, 8.705, 6.239], [1.243, 8.548, 10.927], [0.089, 5.961, 9.694], [4.88, 7.345, 11.365], [8.725, 10.524, 9.613], [2.31, 3.096, 11.66], [8.188, 4.898, 12.568], [6.081, 1.6, 12.325], [7.601, 5.665, 6.321], [6.919, 4.729, 9.075], [3.276, 1.903, 11.21], [3.556, 9.075, 13.537], [7.612, 5.646, 7.943], [3.721, 5.652, 10.223], [9.173, 5.46, 5.874], [5.073, 5.174, 12.747], [2.057, 3.175, 7.862], [10.387, 9.056, 6.282], [0.719, 9.957, 10.394], [5.102, 0.3, 6.267], [0.944, 3.956, 11.688], [5.566, 8.991, 8.617], [9.181, 5.699, 10.476], [7.623, 9.912, 10.661], [1.335, 7.634, 14.006], [7.103, 7.134, 5.784], [1.146, 4.997, 10.43], [1.957, 2.213, 5.448], [5.032, 5.649, 11.239], [1.336, 4.87, 5.965], [6.124, 9.502, 10.035], [6.314, 5.588, 10.29], [8.502, 3.312, 15.499], [0.362, 7.476, 10.122], [2.978, 1.534, 9.692], [4.866, 2.17, 11.366], [5.132, 3.331, 17.957], [10.285, 6.888, 17.533], [8.327, 10.036, 18.998], [1.532, 7.588, 21.716], [5.114, 3.299, 15.535], [8.597, 7.255, 19.585], [8.531, 6.222, 23.192], [10.282, 4.923, 22.82], [5.034, 2.339, 21.719], [5.034, 6.22, 23.188], [8.877, 8.477, 17.898], [8.455, 2.154, 19.535], [7.028, 7.582, 15.519], [4.789, 8.494, 17.723], [6.78, 10.172, 22.818], [6.784, 4.926, 22.819], [1.546, 4.783, 19.288], [8.306, 3.339, 17.795], [6.78, 8.699, 21.426], [4.116, 1.634, 17.249], [1.531, 2.337, 21.72], [8.404, 4.778, 19.348], [1.53, 9.028, 23.241], [8.53, 0.97, 23.195], [6.794, 0.767, 19.194], [10.21, 5.715, 19.194], [10.28, 10.174, 22.819], [3.283, 3.449, 21.434], [10.282, 3.449, 21.432], [8.529, 9.029, 23.238], [5.035, 3.779, 23.245], [1.62, 7.339, 19.47], [5.062, 4.799, 19.439], [3.294, 6.867, 17.312], [10.386, 6.901, 14.033], [5.028, 0.97, 23.191], [10.282, 8.699, 21.429], [3.282, 8.7, 21.429], [8.147, 5.969, 15.064], [8.531, 7.587, 21.713], [3.303, 5.839, 19.18], [6.639, 1.961, 17.542], [5.031, 7.588, 21.714], [3.283, 4.923, 22.821], [1.557, 2.07, 19.582], [1.532, 6.218, 23.189], [7.265, 0.98, 15.232], [6.752, 5.99, 19.124], [5.456, 9.119, 15.987], [2.615, 6.625, 14.17], [5.321, 1.284, 15.621], [9.999, 1.139, 14.661], [8.532, 3.78, 23.245], [3.389, 4.303, 17.611], [10.279, 6.17, 21.233], [2.948, 9.442, 17.837], [8.532, 2.337, 21.72], [5.066, 2.109, 19.623], [1.531, 3.777, 23.248], [3.274, 0.921, 21.234], [6.806, 7.457, 17.676], [3.282, 6.172, 21.234], [10.277, 0.921, 21.235], [1.536, 8.041, 17.501], [5.031, 9.028, 23.242], [6.779, 0.922, 21.234], [1.529, 3.39, 17.688], [5.29, 10.016, 18.89], [1.529, 0.969, 23.193], [6.783, 6.172, 21.231], [6.784, 3.45, 21.431], [3.28, 10.175, 22.819], [9.157, 1.519, 17.095], [9.994, 3.251, 11.316], [10.234, 0.871, 18.902], [3.464, 5.132, 15.541], [10.692, 9.515, 17.862], [1.339, 1.448, 17.273], [1.154, 0.297, 15.582], [10.131, 4.866, 14.854], [10.162, 4.112, 17.747], [8.317, 8.682, 11.394], [8.512, 8.772, 16.032], [6.706, 4.599, 17.516], [5.335, 6.206, 15.268], [1.362, 8.588, 15.382], [6.702, 4.45, 14.326], [3.298, 0.744, 18.974], [5.201, 0.713, 13.484], [4.694, 7.404, 13.539], [4.927, 7.31, 19.513], [8.614, 7.096, 12.673]]}, "run_times": ["melt and quench of 2 cells with the learned potential PET-MAD, 64 runs (164 atoms): 2,737 to 4,659 s each on 4 vCPUs (AMD EPYC, Intel Xeon).", "r²SCAN relaxation, 128 runs (164 atoms): 130 to 1,307 s each on 16 vCPUs (AMD EPYC, Intel Xeon).", "HSE06 single point, 4 runs (164 atoms): 473 to 563 s each on 16 vCPUs (AMD EPYC)."]}